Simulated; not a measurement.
{"formula": "Ag2Bi2PdO6", "space_group": "C2/m", "property": "electric field gradients and quadrupole couplings", "method": {"name": "r²SCAN", "program": "dft", "known_error": "In our tests on 74 crystals, 83 quadrupole couplings of various elements lay typically 10% from the measured ones, and within 25% four times in five, though small ones can be far off."}, "notes": ["The gradients are for atoms at rest. Vzz is the tensor's principal value of largest size. A coupling is the size of eQVzz/h, for the isotope's tabulated quadrupole moment Q (Stone, IAEA, INDC(NDS)-0833, 2021, and for Bi arXiv:2503.19488). A site's number counts its element's sites in the structure's order. The gradients are calculated with harder PAW data than usual, which can change the gradients at elements other than Bi by about a tenth.", "Spin–orbit coupling is left out, which can move the gradients at and beside Bi. In our tests it moved some heavy elements' by next to nothing, and Bi's in Bi₂Se₃ by over half.", "The remaining notes are on the crystal's structure and ground state.", "r²SCAN puts Cu's and Ag's filled d levels too high, so such a compound's gap is typically 0.8 to 1.5 eV too narrow, and can close."], "caution": "Some of these results are doubtful; see the notes after them.", "values": {"sites": {"Ag": {"Vzz_1e21_V_per_m2": -22.0, "asymmetry": 0.08}, "Bi": {"Vzz_1e21_V_per_m2": 34.3, "asymmetry": 0.57, "Vzz_axis": "at 59° to its shortest bond (to O)", "isotope": "209Bi", "quadrupole_coupling_size_MHz": 350, "highest_NQR_line_MHz": 56.8}, "Pd": {"Vzz_1e21_V_per_m2": null}, "O1": {"Vzz_1e21_V_per_m2": 7.1, "asymmetry": 0.75, "isotope": "17O", "quadrupole_coupling_size_MHz": 4.4, "highest_NQR_line_MHz": 1.21}, "O2": {"Vzz_1e21_V_per_m2": -8.58, "asymmetry": 0.97, "isotope": "17O", "quadrupole_coupling_size_MHz": 5.31, "highest_NQR_line_MHz": 1.41}}}, "structure": {"cell": {"a": 5.729, "b": 10.833, "c": 6.19, "beta": 94.27}, "sites": [["Ag", "4g", 0, 0.1335, 0], ["Bi", "4h", 0, 0.3434, 0.5], ["Pd", "2c", 0, 0, 0.5], ["O", "4i", 0.3211, 0, 0.6614], ["O", "8j", 0.1304, 0.136, 0.3197]], "relaxed_in": "r²SCAN", "starting_structure": "a calculated one from the Alexandria database"}, "ground_state": {"method": "r²SCAN", "program": "dft", "energy_above_hull_meV_per_atom": 140, "magnetic_order": "none"}, "notes_on_the_results": {"notes": ["In 10²¹ V/m², Vzz comes out as +5.05 (asymmetry 0.17) at Pd. That isn't given as a value, since it's what is left of large parts that cancel, on which our codes have disagreed.", "By Löwdin's projections, Bi's p orbital along the axis of Vzz holds 0.50 electrons, and the two across it 0.57 each on average. These counts move charge from anions to cations, so they compare only between sites with like neighbours, and to about 0.03 electron. In our tests an imbalance of under 0.2 electron followed the gradient poorly.", "Where the asymmetry is near 1, Vzz's sign and axis say little."]}, "run_times": {"this_property": ["r²SCAN single point with electric field gradients (11 atoms, 240 k-points, 800 eV cutoff): 60 s on 4 vCPUs (AMD EPYC).", "r²SCAN single point (11 atoms, 240 k-points): 29 s on 4 vCPUs (AMD EPYC).", "Together these used 5.9 vCPU-minutes."]}}